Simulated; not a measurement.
{"formula": "YCo6Ga6", "space_group": "Immm", "property": "magnetic ground state among collinear orders", "method": {"name": "r²SCAN", "program": "dft", "known_error": "On metals of V to Ni other than oxides and halides in our tests, it told rightly whether a magnet has a net moment or is an antiferromagnet in 82 of 96, made strong magnets' net moments 14% too large on average, and gave moments to 13 of 22 that have no magnetic order. Its competing phases and elements may have used any of our builds. Put on one zero, their energies agreed within 0.13 meV per atom in nine of ten, but about one magnetic run in fifty ended in another state."}, "notes": ["The moments are spins alone, and a site's is that within a sphere whose radius is about 0.4 of its atom's shortest bond.", "A label such as Co1 counts that element's sites, in the structure's order.", "Plain r²SCAN's moments in the antiferromagnetic metals that we tested were about right where the measured ones are large, but 1 to 2 μB too high where those are about 2 μB or less. Plain r²SCAN also gives moments, small or large, to many metals that have no magnetic order."], "caution": "Some of these results are doubtful; see the notes after them.", "structure": {"cell": {"a": 4.959, "b": 8.444, "c": 8.539}, "sites": [["Y", "2a", 0, 0, 0], ["Co", "4h", 0, 0.261, 0.5], ["Co", "8k", 0.25, 0.25, 0.25], ["Ga", "4g", 0, 0.3442, 0], ["Ga", "4i", 0, 0, 0.3476], ["Ga", "4j", 0.5, 0, 0.1938]], "relaxed_in": "r²SCAN", "starting_structure": "a calculated one from the Materials Project"}, "values": {"magnetic_order": "antiferromagnetic", "kind_of_order_is_decided_in_this_method": false, "net_moment_μB_per_formula_unit": 0.0, "site_moments_μB": {"Co1": [1.75, -1.75], "Co2": [1.68, -1.68], "Ga1": [0.04, -0.04]}, "list_of_orders": [{"order": "the ground state's order (spins opposed in none of the Co2–Co2 pairs at 2.47 Å, none of the Co1–Co2 pairs at 2.47 Å, all of the Co1–Co1 pairs at 4.05 Å, all of the Co2–Co2 pairs at 4.24 Å and none at 4.28 Å)", "energy_meV_per_magnetic_atom": -1.9}, {"order": "parallel spins", "energy_meV_per_magnetic_atom": 0}, {"order": "spins opposed in half of the Co2–Co2 pairs at 2.47 Å, 1/4 of the Co1–Co2 pairs at 2.47 Å, none of the Co1–Co1 pairs at 4.05 Å, half of the Co2–Co2 pairs at 4.24 Å and half at 4.28 Å", "energy_meV_per_magnetic_atom": 75}, {"order": "spins opposed in all of the Co2–Co2 pairs at 2.47 Å, half of the Co1–Co2 pairs at 2.47 Å, none of the Co1–Co1 pairs at 4.05 Å, all of the Co2–Co2 pairs at 4.24 Å and all at 4.28 Å", "energy_meV_per_magnetic_atom": 131}]}, "ground_state": {"method": "r²SCAN", "program": "dft", "energy_above_hull_meV_per_atom": 0}, "notes_on_the_results": {"notes": ["By their coarse meshes of k-points, the list's energies can be several meV off.", "The magnetic order is undecided, since the lowest states are too close to rank with confidence. One of them has a net moment of 9.9 μB per formula unit, and the values are for another. Spins are parallel out to 2.48 Å, and opposed in all of the Co1–Co1 pairs at 4.04 Å and in all of the Co2–Co2 pairs at 4.22 Å. The spins form alternating (010) layers, 4.2 Å apart.", "This is the lowest state found from 19 collinear starts. The list's distances and energies, per Co, are from rougher runs with fewer k-points, on the structure relaxed from parallel spins. With the two compared states relaxed and with the full k-points, this state lies 1.5 meV per Co below parallel spins. The list leaves out further states, from +83 up."]}}